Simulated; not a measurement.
{"formula": "BaZn2(BO3)2", "space_group": "P2_12_12_1", "property": "Seebeck coefficient against doping and temperature", "of": {"carriers": "electrons"}, "method": {"name": "Boltzmann equation at a constant relaxation time, on HSE06's bands with spin–orbit coupling, as our own script fitted them to its levels and r²SCAN's", "program": "The DFT code and BoltzTraP2 26.3.1", "known_error": "In our only tests with gaps over 1 eV in r²SCAN, on three oxides and TiCoSb, whose gaps reach 2.2 eV, it fell short of all 14 measured coefficients, typically by a third. Our checks add no k-points between the lines that a note describes, so a value can occasionally be off by several times what they show, above all where many bands cross near an edge, as in a supercell."}, "notes": ["Each mass is that of one parabolic band with as many electrons and the same conductivity or Seebeck coefficient.", "The values without an axis are for grains of all orientations side by side.", "While one sign of carrier conducts, the coefficient depends on how the relaxation time changes with energy, and not on its length. The second set of values has scattering in proportion to the density of states, which in doped crystals missed measurements by more, nearly always falling short, and sometimes had the wrong sign.", "The highest power factor is sought among the dopings of 10¹⁷ to 10²¹ per cm³ that give the coefficient the carriers' own sign, and leave the Fermi level within 0.5 eV of the gap.", "Doping only moves the Fermi level in the static crystal's bands, which is crude at 10²¹ per cm³. Phonon drag and polarons are left out, and whether the crystal can be so doped or so heated isn't calculated.", "The remaining notes are on the crystal's structure and ground state.", "The gap in r²SCAN is typically 20 to 30% too narrow, by our tests."], "caution": "Some of these results are doubtful; see the notes after them.", "values": {"net_doping_per_cm3": [1e+18, 1e+19, 1e+20, 1e+21], "seebeck_coefficient_microvolt_per_K": {"300 K": [-396, -206, -65, null], "600 K": [-487, -291, -119, null], "900 K": [-540, -344, -161, null]}, "seebeck_coefficient_with_scattering_by_density_of_states_microvolt_per_K": {"300 K": [-352, -166, -42, null], "600 K": [-439, -245, -82, null], "900 K": [-490, -294, -117, null]}, "seebeck_coefficient_by_axis_microvolt_per_K": {"a": {"300 K": [-396, -206, -65, null], "600 K": [-487, -291, -119, null], "900 K": [-540, -344, -161, null]}, "b": {"300 K": [-396, -206, -65, null], "600 K": [-487, -291, -119, null], "900 K": [-541, -344, -162, null]}, "c": {"300 K": [-396, -206, -65, null], "600 K": [-486, -291, -120, null], "900 K": [-541, -344, -162, null]}}, "conductivity_over_relaxation_time_1e18_per_ohm_m_s": {"300 K": [0.059, 0.59, 5.6, null], "600 K": [0.057, 0.57, 5.5, null], "900 K": [0.056, 0.55, 5.4, null]}, "conductivity_over_relaxation_time_by_axis_1e18_per_ohm_m_s": {"a": {"300 K": [0.058, 0.58, 5.5, null], "600 K": [0.056, 0.56, 5.4, null], "900 K": [0.055, 0.55, 5.3, null]}, "b": {"300 K": [0.062, 0.62, 5.9, null], "600 K": [0.06, 0.6, 5.8, null], "900 K": [0.059, 0.58, 5.7, null]}, "c": {"300 K": [0.057, 0.57, 5.4, null], "600 K": [0.055, 0.55, 5.3, null], "900 K": [0.054, 0.53, 5.2, null]}}, "fermi_level_above_the_conduction_band_bottom_eV": {"300 K": [-0.05, 0.02, 0.16, null], "600 K": [-0.16, -0.04, 0.14, null], "900 K": [-0.29, -0.11, 0.12, null]}, "conductivity_mass_in_electron_masses": {"300 K": [0.48, 0.48, 0.5, null], "600 K": [0.49, 0.49, 0.51, null], "900 K": [0.51, 0.51, 0.52, null]}, "seebeck_mass_in_electron_masses": {"300 K": [0.47, 0.47, 0.48, null], "600 K": [0.47, 0.47, 0.48, null], "900 K": [0.48, 0.48, 0.49, null]}, "highest_power_factor_over_relaxation_time_1e10_W_per_m_K2_s": {"300 K": 2.8, "600 K": 7.9, "900 K": 14}, "doping_at_that_power_factor_per_cm3": {"300 K": 3e+19, "600 K": 8e+19, "900 K": 2e+20}, "seebeck_coefficient_at_that_power_factor_microvolt_per_K": {"300 K": -134, "600 K": -134, "900 K": -131}, "gap_of_these_bands_eV": 5.2}, "structure": {"cell": {"a": 4.922, "b": 9.307, "c": 12.131}, "sites": [["Ba", "4a", 0.0306, 0.1047, 0.271], ["Zn", "4a", 0.0473, 0.1302, 0.6052], ["Zn", "4a", 0.0497, 0.3417, 0.0314], ["B", "4a", 0.0303, 0.166, 0.8337], ["B", "4a", 0.0598, 0.4105, 0.5067], ["O", "4a", 0.0372, 0.8342, 0.9054], ["O", "4a", 0.0867, 0.9386, 0.0861], ["O", "4a", 0.0997, 0.5932, 0.748], ["O", "4a", 0.1219, 0.7495, 0.5926], ["O", "4a", 0.1692, 0.5394, 0.0128], ["O", "4a", 0.1922, 0.8335, 0.3425]], "relaxed_in": "r²SCAN", "starting_structure": "a measured one from the Crystallography Open Database"}, "ground_state": {"method": "r²SCAN", "program": "dft", "energy_above_hull_meV_per_atom": 5, "magnetic_order": "none"}, "notes_on_the_results": {"notes": ["The bands are r²SCAN's, corrected by a fit to HSE06's own levels at 36 k-points. Near the edges the fit misses a point that is left out of it by about 2 meV, on average.", "The bands have a gap of 5.20 eV, against a gap of 3.95 eV in r²SCAN with spin–orbit coupling.", "The sums count the calculated bands' states within 1.2 eV of the band edges, with BoltzTraP2's limit on the Fermi function's argument (fd._FD_XMAX) set to 60. For the second set, our script finds the mean squared velocity at each energy in bins of 0.005 meV, on up to eight randomly shifted k-meshes.", "BoltzTraP2 interpolated the bands from 369 k-points that symmetry leaves distinct, and misses further points near the edges by about 1 meV. The crystal's lattice planes lie up to 12.1 Å apart, so each k-point near a band edge was put on a line of 16 across the zone, at right angles to those planes. As a check, the sums were repeated with lines of half as many, and with a Fourier series that is smoother from one line to the next, each time with other random shifts. That changes the given tables of Seebeck coefficients and conductivities by 2% or less, with a coefficient's size taken as at least 86 μV/K and at most 500.", "A null Seebeck coefficient at one doping is where the Fermi level would lie over 0.5 eV beyond the gap, which wasn't calculated."]}, "run_times": {"this_property": ["r²SCAN+SOC single point with band energies, 5 runs (44 atoms, 16 k-points): from 48 s (bands at 6 k-points) to 2.1 min (bands at 39 k-points) on 16 vCPUs (AMD EPYC), summing to 7.3 min.", "Gaussian-process model of a hybrid's correction to the bands, 3 runs: 1 to 2 s each on 4 vCPUs (Intel Xeon), summing to 4 s.", "HSE06+SOC single point with band energies, 5 runs (44 atoms, 8 k-points, bands at 6 k-points, light settings): 3.5 to 7.3 min each on 32 vCPUs, summing to 22 min.", "r²SCAN+SOC single point with band energies, 6 runs (44 atoms, 16 k-points): from 2.6 min (bands at 48 k-points) to 9.7 min (bands at 49 k-points) on 16 vCPUs (Intel Xeon), summing to 32 min.", "BoltzTraP2, band interpolation and Boltzmann transport, 3 runs (44 atoms, 46 bands): from 27 s (199 irreducible k-points) to 30 s (369 irreducible k-points) on 4 vCPUs (AMD EPYC), summing to 86 s.", "Together these used 22 vCPU-hours."]}}